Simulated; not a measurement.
{"formula": "La4Ni2Cu5", "space_group": "P2/m", "property": "orbital make-up of the electronic states", "method": {"name": "r²SCAN, with Löwdin's projections of the states", "program": "our DFT code", "known_error": "In our tests on 61 crystals, our DFT code and VASP agreed within 0.05 eV on a centre and 1 point on a share nine times in ten, but another choice of orbitals often changes a share by 10 to 60% of itself, and typically moves a centre by 0.1 eV, or by 0.3 for an early metal's d and 0.7 for a metal's p."}, "notes": ["Our DFT code projects the states on free atoms' orbitals, made orthogonal by Löwdin's method, and our own script averages over energy, so counts and shares are approximate.", "A shell's centre is the mean energy of the middle 80% of its filled states, over all its element's atoms, and its marks are the means around their 10% and 90% points. Its count includes its share of the bonds, so a formally empty shell has one too.", "Energies are from the Fermi level, and states are counted down to −12 eV, or −17 for La 5d. A shell may have gaps between its marks, so its centre is a mean and needn't be a level. Weight in a distant band can pull a mark far out, and the centre too.", "Densities of states are of both spins, and are converged to about 5%, except beside narrow peaks and in dips. Those at the Fermi level are averaged over about 0.1 eV, so beside a steep edge they take in its tail.", "The rest of the states lies in shells that aren't named, such as most elements' outer s, or in no orbital, as between the atoms. Most metals' empty p shells aren't projected on, so their neighbours' counts and shares take in part of that weight.", "The d shell of La is wide enough to take in part of the neighbours' states, so its weight in the filled states and at the Fermi level can be too high.", "The f shell of La is empty in the free atom, so its count is mixed in from other states, and its weight in the filled states and at the Fermi level depends much on the projection."], "structure": {"cell": {"a": 7.002, "b": 3.991, "c": 8.316, "beta": 92.61}, "sites": [["La", "2m", 0.248, 0, 0.3657], ["La", "2m", 0.2706, 0, 0.8498], ["Ni", "2n", 0.4451, 0.5, 0.6328], ["Cu", "1b", 0, 0.5, 0], ["Cu", "2n", 0.0995, 0.5, 0.6202], ["Cu", "2n", 0.3704, 0.5, 0.1078]], "relaxed_in": "r²SCAN", "starting_structure": "a calculated one from the Alexandria database"}, "values": {"filled_shells": {"La 5d": {"electrons_per_atom": 2.4, "centre_eV": -2.26, "lower_mark_eV": -4.4, "upper_mark_eV": -0.3}, "La 4f": {"electrons_per_atom": 0.2, "centre_eV": -1.9, "lower_mark_eV": -3.6, "upper_mark_eV": -0.2}, "Ni 3d": {"electrons_per_atom": 8.9, "centre_eV": -1.84, "lower_mark_eV": -3.0, "upper_mark_eV": -1.0}, "Cu 3d": {"electrons_per_atom": 9.7, "centre_eV": -3.25, "lower_mark_eV": -3.8, "upper_mark_eV": -2.5}}, "states_at_the_fermi_level_per_eV_per_atom": 0.68, "mean_states_per_eV_per_atom_in_ranges_from_the_fermi_level": {"−1.5 to 0 eV": 0.76, "−0.3 to 0 eV": 0.59, "0 to 0.3 eV": 0.71, "0 to 1.5 eV": 0.97}, "shares_at_the_fermi_level_percent": {"La 5d": 53, "Ni 3d": 11, "La 4f": 5, "Cu 3d": 5, "the rest": 25}, "states_at_the_fermi_level_per_eV_per_atom_of_its_element": {"La 5d": 1.0, "La 4f": 0.098, "Ni 3d": 0.42, "Cu 3d": 0.078}}, "ground_state": {"method": "r²SCAN", "program": "our DFT code", "energy_above_hull_meV_per_atom": 70, "magnetic_order": "none"}, "notes_on_the_results": {"notes": ["Within 1.5 eV of the Fermi level the density of states, per eV and atom and averaged over about 0.1 eV, is highest (1.39) at −1.35 eV. Within 1.5 eV of the Fermi level it is lowest (0.43) at −0.35 eV."]}, "run_times": {"this_property": ["Our DFT code, r²SCAN single point with density of states (11 atoms, 225 k-points, 1,360-point k-mesh for the density of states): 38 s on 16 vCPUs (AMD EPYC)."]}}